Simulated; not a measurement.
{"formula": "Sc3InO", "space_group": "Cmcm", "property": "optical response and colour of a metal", "method": {"name": "r²SCAN", "program": "dft", "known_error": "In our tests on 21 metals, its reflectance near 633 nm missed the measured one by 4 percentage points in the median, but by 19 to 28 in copper, TiN and AuAl₂, and in an earlier test by 38 in VN."}, "notes": ["The spectrum is that of independent particles, without local fields or spin–orbit coupling. The free electrons' damping isn't calculated, but taken as 0.1 eV. The transitions between bands are smeared by 0.1 eV, and their lifetimes, which would smooth peaks and dips, are left out.", "A reflectance is a flat surface's at normal incidence, and the colour is that of its mirror reflection in daylight. They and ε are means over polarisations. The film is free-standing and has that mean ε, and the sunlight is AM1.5G. The sphere is far smaller than the wavelength, and a value for a range is a mean over photon energy.", "The lowest plasmon is taken as the first energy at which ε₁ rises through zero with an ε₂ under 2, or under 5 if that zero is sharp. The strongest peak of energy loss can lie far higher. Over 8 eV ε₁ often grazes zero, so the plasmon can be many eV wide, and another zero could have counted. Its energy hasn't been tested against measurement."], "structure": {"cell": {"a": 6.074, "b": 10.273, "c": 6.01}, "sites": [["Sc", "4c", 0, 0.2466, 0.25], ["Sc", "8e", 0.2545, 0, 0], ["In", "4c", 0, 0.7642, 0.25], ["O", "4c", 0, 0.4475, 0.25]], "relaxed_in": "r²SCAN", "starting_structure": "a calculated one from the Alexandria database"}, "values": {"unscreened_plasma_energy_of_free_electrons_eV": 1.7, "least_unscreened_plasma_energy_over_polarisations_eV": 1.42, "polarisation_of_plasmon_and_onset": "along c", "lowest_plasmon_eV": 12.93, "interband_onset_eV": null, "reflectance_percent": {"450 nm": 45, "550 nm": 55, "633 nm": 55, "650 nm": 54}, "permittivity_at_633_nm": {"ε1": 0.28, "ε2": 21}, "interband_ε2": {"0.5 eV": 27, "0.75 eV": 24, "1 eV": 23, "1.25 eV": 21, "1.5 eV": 22, "2 eV": 20, "3 eV": 8.1, "5 eV": 6.7}, "colour_CIELAB": {"L*": 79, "a*": -4, "b*": 8, "C*": 9}, "sunlight_absorbed_by_an_opaque_piece_percent": 49, "daylight_through_a_10_nm_film_percent": 26, "width_of_hyperbolic_range_eV": 0.0, "absorption_of_a_small_sphere_in_water_um2_per_um3": {"400 to 700 nm": 21, "700 to 1350 nm": 5.0}, "mean_interband_ε2_from_800_to_2500_nm": 23}, "ground_state": {"method": "r²SCAN", "program": "dft", "energy_above_hull_meV_per_atom": 71, "magnetic_order": "none"}, "notes_on_the_results": {"notes": ["The free electrons' plasma energy is 1.70 eV (1.4 along a, 1.7 along b and 2.0 along c). The plasmon is given for light polarised along c, where the crystal conducts best. That polarisation's ε₁ first rises through zero at 0.54 eV, but with an ε₂ of 33 that is too damped to count as a plasmon. The lowest zero that is sharp, or has little loss, is the plasmon at 12.93 eV.", "For light polarised along c, the ε₂ of the transitions between bands is already over 1 at 0.3 eV, the lowest energy that is looked at, so no onset is given. A clear window, in which it stays under 1 just above the plasmon, is looked for only where the plasmon lies under 5 eV.", "At 633 nm, by axis, ε is 4.8 + 22i along a, −3.1 + 23i along b and −0.87 + 19i along c. Depending on the polarisation, it reflects 52% along a, 58% along b and 54% along c, a contrast of 6 points.", "The absorption of a small sphere of it in water has no strong, clear peak between 0.5 and 5 eV, but rises to 69 μm² per μm³ by 5 eV. The sphere's plasmon needs ε₁ near −3.5 and a small ε₂.", "From 4.42 eV to 5.40 eV, ε₁ is negative for one polarisation and positive for another, and that is the widest of several such stretches. But to count as hyperbolic it has to be larger in size than ε₂ in both, and no such range is 0.05 eV wide. Within that stretch it comes nearest at 5.08 eV, where ε is −1.7 + 6.6i along a, −1.1 + 6.0i along b and 0.79 + 7.1i along c.", "The remaining notes are on the crystal's structure and ground state.", "The crystal lies 71 meV per atom above another structure of this formula, one from OQMD in space group Pm-3m."]}, "run_times": {"this_property": ["r²SCAN single point with independent-particle optics (10 atoms, 300 k-points, 150-point k-mesh for the optics, 138 bands, k·p interpolation between the k-points): 59 s on 4 vCPUs (AMD EPYC)."]}}